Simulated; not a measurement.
{"formula": "BeInAlS4", "space_group": "I-4", "property": "spin–orbit splittings at the band edges", "method": {"name": "r²SCAN with spin–orbit coupling", "program": "dft", "known_error": "In our tests on 11 semiconductors with no atom heavier than tellurium, r²SCAN's split-off energies were typically 5% under the measured ones (in Carrier and Wei, arXiv:cond-mat/0403409), while its gaps are usually too narrow, and its spin splittings have had only one test against measurement (Sakano et al., arXiv:1205.3005)."}, "notes": ["The bands, and so the gap, were made self-consistent with spin–orbit coupling, with no atom moved.", "The remaining notes are on the crystal's structure and ground state.", "The gap in r²SCAN is typically 20 to 30% too narrow, by our tests."], "values": {"r²SCAN_gap_without_the_coupling_eV": 2.83, "r²SCAN_gap_with_the_coupling_eV": 2.83, "valence_top_at": "Γ", "conduction_bottom_at": "Γ", "valence_spin_splitting_meV": 0, "valence_spin_splitting_coefficient_α_eV_Å": "under 0.05", "conduction_spin_splitting_meV": 0, "conduction_spin_splitting_coefficient_α_eV_Å": "under 0.05"}, "structure": {"cell": {"a": 5.403, "c": 10.062}, "sites": [["Be", "2a", 0, 0, 0], ["In", "2c", 0, 0.5, 0.25], ["Al", "2d", 0, 0.5, 0.75], ["S", "8g", 0.2174, 0.252, 0.8886]], "relaxed_in": "r²SCAN", "starting_structure": "a calculated one from the Alexandria database"}, "ground_state": {"method": "r²SCAN", "program": "dft", "energy_above_hull_meV_per_atom": 9, "magnetic_order": "none"}, "notes_on_the_results": {"notes": ["Without the coupling, neither edge is a threefold level that lies clear of the other bands, so no split-off energy is given.", "Spins at the valence edge: the band's two branches lie within 1 meV of each other. Near Γ they have no splitting that is linear in k, or one with a coefficient under 0.05 eV Å. The fit gives about 0.011, which is too small to be resolved here.", "Spins at the conduction edge: the band's two branches lie within 1 meV of each other. Near Γ they have no splitting that is linear in k, or one with a coefficient under 0.05 eV Å. The fit gives about 0.014, which is too small to be resolved here."]}, "run_times": {"this_property": ["r²SCAN+SOC single point with band energies (7 atoms, 75 k-points, with a search for the band edges over many further k-points): 12 s on 16 vCPUs (Intel Xeon)."]}}